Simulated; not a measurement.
{"formula": "GaNbF6", "space_group": "P312", "property": "Raman spectrum", "method": {"name": "harmonic modes at Γ, from force constants, Born charges and Raman tensors by perturbation theory in r²SCAN, with Placzek's formula for a powder's areas at 532 nm and 300 K, off resonance", "program": "The DFT code, with our own scripts for the modes, their symmetries and their areas", "known_error": "In our tests on 40 insulators, half of 110 measured Raman lines were met within 1.4%, and nine in ten within 7%; none of those crystals had an imaginary mode at Γ."}, "notes": ["Strongest means of largest area. Widths aren't calculated, and a narrow line may stand taller.", "Only a few kinds of bond are examined in naming a mode's motion, so it may also stretch others.", "Stability away from Γ wasn't calculated.", "The remaining notes are on the crystal's structure and ground state.", "The gap of a halide in r²SCAN is typically 25 to 35% too narrow, by our tests."], "caution": "Some of these results are doubtful; see the notes after them.", "structure": {"cell": {"a": 5.3, "c": 5.81}, "sites": [["Ga", "1a", 0, 0, 0], ["Nb", "1d", "1/3", "2/3", 0.5], ["F", "6l", 0.0415, 0.3747, 0.3079]], "relaxed_in": "r²SCAN", "starting_structure": "a calculated one from the Alexandria database"}, "values": {"lines_allowed_by_symmetry": 10, "strongest_line_cm-1": null, "strongest_line_percent_of_area": null, "strongest_line_efficiency_1e-9_per_cm_per_sr": null, "total_efficiency_1e-9_per_cm_per_sr": null, "lines": [{"frequency_cm-1": 35, "symmetry": "E", "area_percent_of_strongest": null, "kinetic_energy_and_motion": "F 85%; turns NbF₆ groups"}, {"frequency_cm-1": 65, "symmetry": "E", "area_percent_of_strongest": null, "kinetic_energy_and_motion": "Ga 60%, F 34%"}, {"frequency_cm-1": 115, "symmetry": "E", "area_percent_of_strongest": null, "kinetic_energy_and_motion": "F 98%; bends NbF₆ groups"}, {"frequency_cm-1": 145, "symmetry": "A1", "area_percent_of_strongest": null, "kinetic_energy_and_motion": "F 100%; bends NbF₆ groups"}, {"frequency_cm-1": 213, "symmetry": "E", "area_percent_of_strongest": null, "kinetic_energy_and_motion": "F 71%, Nb 29%; bends NbF₆ groups"}, {"frequency_cm-1": 261, "symmetry": "E", "area_percent_of_strongest": null, "kinetic_energy_and_motion": "F 99%; bends NbF₆ groups"}, {"frequency_cm-1": 272, "symmetry": "A1", "area_percent_of_strongest": null, "kinetic_energy_and_motion": "F 100%; bends NbF₆ groups"}, {"frequency_cm-1": 531, "symmetry": "E", "area_percent_of_strongest": null, "kinetic_energy_and_motion": "F 99%; stretches Nb–F antisymmetrically"}, {"frequency_cm-1": 562, "symmetry": "E", "area_percent_of_strongest": null, "kinetic_energy_and_motion": "F 73%, Nb 27%; stretches Nb–F antisymmetrically"}, {"frequency_cm-1": 660, "symmetry": "A1", "area_percent_of_strongest": null, "kinetic_energy_and_motion": "F 100%; stretches Nb–F symmetrically"}], "optical_modes_by_where_symmetry_allows_them": {"Raman": "3A1", "infrared": "4A2", "Raman and infrared": "7E"}, "mean_electronic_permittivity": 2.54}, "ground_state": {"method": "r²SCAN", "program": "dft", "energy_above_hull_meV_per_atom": 75, "magnetic_order": "none"}, "notes_on_the_results": {"notes": ["Its lines under 50 cm⁻¹ aren't counted among the strongest, in the shares or in the efficiencies. They lie close to the laser's own line, and their areas go nearly as the inverse square of an unsure frequency. As calculated, and in percent of the strongest line above 50 cm⁻¹, the area is 27 at 35 cm⁻¹.", "By the unsettled areas, the line of largest area above 50 cm⁻¹, at 660 cm⁻¹ and of symmetry A1, has an efficiency of 281 × 10⁻⁹ per cm and steradian, and 54% of the area of all the transverse lines above 50 cm⁻¹. Together, they have 520 × 10⁻⁹ per cm and steradian.", "No strongest line or area counts as a value, since the structure is unstable as calculated.", "In the vibration at 660 cm⁻¹, with the largest move of an atom taken as 0.1 Å, the first-order changes of length include +0.10 Å for Nb–F (1.91 Å long).", "An imaginary frequency means that in r²SCAN the crystal would distort along that vibration. Moving the atoms along the vibration at 55i cm⁻¹ would lower the space group to P3.", "Polar modes are given at their transverse frequencies, with only the Raman area that is scattered within about 15 cm⁻¹ of those. Their longitudinal and oblique waves scatter at other frequencies, up to 697 cm⁻¹, and are left out of the lines, the total and the shares.", "An imaginary mode, A2 at 55i cm⁻¹, isn't Raman-active, and so isn't among the lines."]}, "run_times": {"this_property": ["r²SCAN DFPT Γ-point phonons, permittivity and Born charges with their ground state (8 atoms, 81 k-points, further k-points of its own for the field's response): 17 s on 16 vCPUs (Intel Xeon).", "r²SCAN DFPT Raman tensors and χ⁽²⁾ with their ground state (8 atoms, 3×3×3 k-mesh, 4×4×4 k-mesh for the density and further k-points of its own for the field's response): 19 s on 16 vCPUs (Intel Xeon).", "Together these used 9.6 vCPU-minutes."]}}